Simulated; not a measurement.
{"formula": "ZnAs", "space_group": "Pbca", "property": "pair of antisites", "of": {"defect": "As and Zn on each other's sites", "charge": 0}, "method": {"name": "r²SCAN supercell, relaxed in a fixed cell", "program": "dft", "known_error": "It wasn't checked against measurement; in our tests larger cells changed it by up to 0.52 eV, and may change it by more where the two atoms aren't neighbours or leave their sites."}, "notes": ["Two nearby atoms of unlike elements, from among As and Zn, were exchanged in a supercell of 64 atoms that repeats every 11.4 Å, and all atoms were relaxed in the fixed cell.", "Only the neutral defect was calculated, though in a crystal with a gap a charged one may cost less."], "structure": {"cell": {"a": 5.676, "b": 7.24, "c": 7.563}, "sites": [["Zn", "8c", 0.0361, 0.1149, 0.1333], ["As", "8c", 0.1367, 0.5738, 0.8991]], "relaxed_in": "r²SCAN", "starting_structure": "a measured one from the Crystallography Open Database"}, "values": {"energy_to_exchange_two_nearby_atoms_eV": 2.2}, "ground_state": {"method": "r²SCAN", "program": "dft", "energy_above_hull_meV_per_atom": 23, "magnetic_order": "none"}, "notes_on_the_results": {"notes": ["The cheapest pair is As–Zn (2.66 Å), whose exchange takes 2.20 eV.", "The mean distance to the atoms that were nearest to each site goes from 2.53 to 2.60 Å with Zn on As's site (3 Zn and 2 As, which end at 2.38 to 3.08 Å) and from 2.57 to 2.71 Å with As on Zn's site (2 Zn and 3 As, which end at 2.43 to 3.58 Å). Those atoms are each site's nearest before the swap, and needn't be so afterwards. The distances that shorten by 0.4 Å or more, to under 3.6 Å, are 1 As–Zn from 3.34 to 2.60 Å, 1 Zn–Zn from 3.34 to 2.66 Å, 1 Zn–Zn from 3.54 to 2.71 Å, 1 As–Zn from 3.62 to 3.15 Å, 1 As–Zn from 4.05 to 3.31 Å and 1 Zn–Zn from 3.99 to 3.54 Å. In all, 1 Zn and 1 As move by 0.9 to 1.0 Å.", "The crystal's gap in r²SCAN is 0.62 eV, and the swap leaves no level deep in it, and no free electrons or holes.", "A learned potential (PET-OMat) gave DFT its first guesses. It also pushed the atoms around this pair to look for other minima, and the lowest that it reached in that way led DFT to the same energy as another starting structure. Also relaxed: As–Zn (2.47 Å), 0.46 eV higher; As–Zn (2.58 Å), 0.52 eV higher; As–Zn (2.50 Å), 0.56 eV higher.", "The remaining notes are on the crystal's structure and ground state.", "At its size, the gap in r²SCAN is typically 20 to 40% too narrow, by our tests, and can be under half the real one."]}, "run_times": {"this_property": ["The learned potential PET-OMat, relaxations of a supercell with an antisite pair (64 atoms, 4 defect positions): 41 s on 16 vCPUs (AMD EPYC).", "r²SCAN relaxation in a fixed cell, 6 runs (64 atoms, 2×2×2 k-mesh): from 55 s (7 steps) to 1.9 min (9 steps) on 16 vCPUs, summing to 8.0 min.", "r²SCAN single point, 11 runs (64 atoms): from 35 s to 2.3 min (both of those: 2×2×2 k-mesh, spin-polarised) on 16 vCPUs, summing to 18 min.", "r²SCAN single point (16 atoms, 32 k-points): 15 s on 4 vCPUs (Intel Xeon).", "Together these used 7.1 vCPU-hours.", "Its runs, timed or not, include those on the perfect crystal."]}}